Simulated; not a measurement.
{"formula": "Ni2MnTe3", "space_group": "C2/m", "property": "magnetic ground state among collinear orders", "method": {"name": "r²SCAN", "program": "dft", "known_error": "On metals of V to Ni other than oxides and halides in our tests, it told rightly whether a magnet has a net moment or is an antiferromagnet in 82 of 96, made strong magnets' net moments 14% too large on average, and gave moments to 13 of 22 that have no magnetic order. Its competing phases and elements may have used any of our builds. Put on one zero, their energies agreed within 0.13 meV per atom in nine of ten, but about one magnetic run in fifty ended in another state."}, "notes": ["The moments are spins alone, and a site's is that within a sphere whose radius is about 0.4 of its atom's shortest bond.", "A label such as Ni1 counts that element's sites, in the structure's order.", "The values with spin–orbit coupling rest on a further run, with no atom moved and the spins started along c. All the others leave it out.", "The polarisation is averaged over about 0.1 eV.", "Moments that are too large can reverse the polarisation's sign, as they do in iron.", "In our tests r²SCAN made most magnetic metals' net moments too large, a few by over half. A weak moment can be several times too large, and even a large one may not be real."], "caution": "Some of these results are doubtful; see the notes after them.", "structure": {"cell": {"a": 19.72, "b": 3.915, "c": 6.997, "beta": 97.87}, "sites": [["Ni", "4i", 0.047, 0, 0.1587], ["Ni", "4i", 0.2842, 0, 0.5909], ["Mn", "4i", 0.3497, 0, 0.9555], ["Te", "4i", 0.0794, 0, 0.8298], ["Te", "4i", 0.2537, 0, 0.2298], ["Te", "4i", 0.4122, 0, 0.635]], "relaxed_in": "r²SCAN", "starting_structure": "a calculated one from the Alexandria database"}, "values": {"magnetic_order": "ferrimagnetic", "kind_of_order_is_decided_in_this_method": true, "net_moment_μB_per_formula_unit": 2.62, "magnetisation_T": 0.23, "site_moments_μB": {"Ni1": -0.44, "Ni2": -0.44, "Mn": 3.9, "Te1": -0.1, "Te2": -0.08, "Te3": -0.08}, "spin_polarisation_at_fermi_level_percent": 7, "with_spin_orbit": {"sizes_of_spin_moments_μB": {"Ni": 0.46, "Mn": 3.91}, "net_spin_moment_μB_per_formula_unit": 2.57}, "without_it_on_the_same_k_points": {"sizes_of_spin_moments_μB": {"Ni": 0.46, "Mn": 3.9}, "net_spin_moment_μB_per_formula_unit": 2.56}, "list_of_orders": [{"order": "parallel spins on Mn with Ni1 and Ni2 opposed", "energy_meV_per_magnetic_atom": 0}, {"order": "spins opposed in none of the Mn–Mn pairs at 3.91 Å, none at 4.51 Å, all at 5.88 Å and none at 7.00 Å (0.2 to 0.5 μB on Ni)", "energy_meV_per_magnetic_atom": 12.5}, {"order": "spins opposed in none of the Mn–Mn pairs at 3.91 Å, none at 4.51 Å, none at 5.88 Å and all at 7.00 Å (0.5 μB on only half of the Ni)", "energy_meV_per_magnetic_atom": 28}, {"order": "spins opposed in none of the Mn–Mn pairs at 3.91 Å, all at 4.51 Å, none at 5.88 Å and all at 7.00 Å", "energy_meV_per_magnetic_atom": 34}, {"order": "spins opposed in all of the Mn–Mn pairs at 3.91 Å, half at 4.51 Å, none at 5.88 Å and all at 7.00 Å (0.2 μB on only half of the Ni)", "energy_meV_per_magnetic_atom": 68}]}, "ground_state": {"method": "r²SCAN", "program": "dft", "energy_above_hull_meV_per_atom": 64}, "notes_on_the_results": {"notes": ["By their coarse meshes of k-points, the list's energies can be several meV off.", "Another structure of this formula, one from OQMD in space group P2_1/m, lies 16 meV per atom below the crystal.", "This is the lowest state found from 34 collinear starts. The list's distances and energies, per Mn, are from rougher runs with fewer k-points, on the structure relaxed from parallel spins. With the two compared states relaxed and with the full k-points, the best other state whose large spins aren't parallel lies 7.5 meV per Mn higher. The list leaves out further states, from +65 up."]}}